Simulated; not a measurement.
{"formula": "C20H30N4O10", "space_group": "P-1", "property": "relaxed structure and formation energy", "method": {"name": "r²SCAN+rVV10", "program": "dft", "known_error": "On molecular and organic crystals with hydrogen in our tests, none with a Hubbard U, it put 14 formation energies 0.1 eV per atom below their measured enthalpies, and made volumes 5% too small, on average. Its competing phases and elements may have used any of our builds. Put on one zero, their energies agreed within 0.13 meV per atom in nine of ten, but about one magnetic run in fifty ended in another state."}, "notes": ["The hull is built from a list of measured and predicted phases of these elements, in the same method. Most of those were relaxed by a learned potential and then loosely by DFT, which in a few left the potential's cell as it was.", "The formation energy leaves out zero-point energy, which matters with so much hydrogen.", "The cohesive energy is relative to free atoms, and not to free molecules.", "An organic compound can lie far above the hull and still keep, since its bonds change only over high barriers.", "The groups are judged by their atoms' distances, and leave out bonds to metals.", "A label such as C1 counts that element's sites, in the structure's order.", "The formation energy is relative to graphite, H₂ molecules, O₂ molecules and N₂ molecules.", "Our list of phases has no other structure of this formula, so none was compared.", "In a crystal of molecules, the gap in r²SCAN+rVV10 was typically 35 to 45% narrower than by G₀W₀ in our tests."], "values": {"formation_energy_eV_per_atom": -0.455, "energy_above_hull_meV_per_atom": 131, "cohesive_energy_eV_per_atom": 4.7, "band_gap_eV": 3.67, "gap_is_direct": false, "least_direct_gap_eV": 3.7, "density_g_per_cm3": 1.5, "volume_Å3_per_atom": 8.44, "magnetic_order": "none", "covalent_groups_of_non_metals_per_formula_unit": {"C20H26N4O8": 1, "H2O": 2}, "dimensions_of_bonding": 0, "is_polar": false, "nearest_neighbours_Å": {"H–O": 0.97, "C–H": 1.08, "C–O": 1.22, "C–C": 1.35, "C–N": 1.36}, "neighbours": {"C1 and C10": "2 H at 1.09 to 1.10 Å (106 to 108° apart) and 2 C at 1.51 to 1.52 Å (C–C–C 111 to 114°)", "C2 and C5": "2 H at 1.09 Å (109 to 110° apart), 1 N at 1.47 Å and 1 C at 1.51 to 1.52 Å (N–C–C 111 to 113°)", "C3": "1 O at 1.23 Å and 2 N at 1.37 and 1.38 Å", "C4": "1 O at 1.24 Å, 1 N at 1.40 Å and 1 C at 1.44 Å", "C6": "3 C (1 at 1.35, 1 at 1.44 and 1 at 1.49 Å)", "C7": "1 H at 1.08 Å, 1 C at 1.35 Å and 1 N at 1.36 Å (C–C–N 123°)", "C8": "3 H at 1.09 Å and 1 C at 1.49 Å", "C9": "2 O at 1.22 and 1.32 Å (124° apart) and 1 C at 1.51 Å", "H1, H2, H6, H7, H8, H9, H10, H11, H12, H13, H14 and H15": "1 C at 1.08 to 1.10 Å", "H3": "1 O at 0.97 Å, facing 1 O at 1.80 Å (O–H···O 163°)", "H4 and H5": "1 O at 0.98 to 1.01 Å, facing 1 O at 1.57 to 1.74 Å (O–H···O 163 to 168°)", "O1": "2 H at 0.97 and 0.98 Å (105° apart)", "O2": "1 H at 1.01 Å and 1 C at 1.32 Å", "O3, O4 and O5": "1 C at 1.22 to 1.24 Å", "N1 and N2": "3 C at 1.36 to 1.47 Å"}, "lowest_mixture_of_other_formulas": [{"formula": "NH3·H2O", "space_group": "Pbca", "share_of_atoms": 0.328, "formation_energy_eV_per_atom": -0.675}, {"formula": "C", "share_of_atoms": 0.305}, {"formula": "H2O", "space_group": "R-3", "share_of_atoms": 0.234, "formation_energy_eV_per_atom": -1.067, "structure_is_from": "the Materials Project"}, {"formula": "(NH4)2CO3·H2O", "space_group": "Pnma", "share_of_atoms": 0.133, "formation_energy_eV_per_atom": -0.855, "structure_is_from": "OQMD"}], "energy_above_that_mixture_meV_per_atom": 131}, "structure": {"cell": {"a": 7.376, "b": 8.708, "c": 9.416, "alpha": 97.28, "beta": 109.92, "gamma": 103.12}, "sites": [["C", "2i", 0.0078, 0.4954, 0.0819], ["C", "2i", 0.2272, 0.5425, 0.1926], ["C", "2i", 0.2459, 0.672, 0.4441], ["C", "2i", 0.2547, 0.3899, 0.398], ["C", "2i", 0.2568, 0.8034, 0.6914], ["C", "2i", 0.2684, 0.3865, 0.5535], ["C", "2i", 0.2714, 0.5224, 0.6431], ["C", "2i", 0.2814, 0.2352, 0.61], ["C", "2i", 0.4021, 0.1204, 0.0884], ["C", "2i", 0.4627, 0.9256, 0.7734], ["H", "2i", 0.0686, 0.6278, 0.9175], ["H", "2i", 0.0678, 0.4228, 0.8796], ["H", "2i", 0.0732, 0.897, 0.2827], ["H", "2i", 0.1075, 0.0774, 0.2741], ["H", "2i", 0.139, 0.0368, 0.9225], ["H", "2i", 0.1415, 0.1374, 0.5493], ["H", "2i", 0.153, 0.859, 0.6193], ["H", "2i", 0.1987, 0.761, 0.7758], ["H", "2i", 0.304, 0.6657, 0.1947], ["H", "2i", 0.3037, 0.4598, 0.1587], ["H", "2i", 0.2886, 0.5315, 0.763], ["H", "2i", 0.3114, 0.2548, 0.7335], ["H", "2i", 0.3997, 0.1917, 0.5886], ["H", "2i", 0.4442, 0.0416, 0.8158], ["H", "2i", 0.4603, 0.0518, 0.3059], ["O", "2i", 0.0019, 0.9753, 0.2494], ["O", "2i", 0.2253, 0.0102, 0.0204], ["O", "2i", 0.2374, 0.7972, 0.3984], ["O", "2i", 0.2536, 0.2747, 0.3058], ["O", "2i", 0.453, 0.2412, 0.0417], ["N", "2i", 0.2448, 0.5351, 0.3517], ["N", "2i", 0.258, 0.6603, 0.5911]], "relaxed_in": "r²SCAN+rVV10", "before_relaxation": {"source": "a measured one from the Crystallography Open Database", "space_group": "P-1", "cell": {"a": 7.6, "b": 8.9, "c": 9.45, "alpha": 96.93, "beta": 111.13, "gamma": 101.53}, "sites": [["C", "2i", 0.009, 0.4951, 0.082], ["C", "2i", 0.2226, 0.5378, 0.1938], ["C", "2i", 0.2456, 0.6672, 0.4452], ["C", "2i", 0.2535, 0.3903, 0.4025], ["C", "2i", 0.26, 0.7989, 0.692], ["C", "2i", 0.2711, 0.3891, 0.5596], ["C", "2i", 0.2758, 0.5223, 0.6469], ["C", "2i", 0.2858, 0.241, 0.6182], ["C", "2i", 0.4029, 0.127, 0.0899], ["C", "2i", 0.4593, 0.9161, 0.7704], ["H", "2i", 0.0559, 0.6127, 0.9171], ["H", "2i", 0.0578, 0.4323, 0.8837], ["H", "2i", 0.084, 0.905, 0.282], ["H", "2i", 0.108, 0.0687, 0.267], ["H", "2i", 0.161, 0.05, 0.932], ["H", "2i", 0.1618, 0.1604, 0.5625], ["H", "2i", 0.1656, 0.8505, 0.6276], ["H", "2i", 0.215, 0.7669, 0.7726], ["H", "2i", 0.2878, 0.6448, 0.1911], ["H", "2i", 0.2887, 0.4641, 0.16], ["H", "2i", 0.2902, 0.5228, 0.7511], ["H", "2i", 0.314, 0.2613, 0.7295], ["H", "2i", 0.3912, 0.2043, 0.601], ["H", "2i", 0.4415, 0.0201, 0.8029], ["H", "2i", 0.4802, 0.0744, 0.3061], ["O", "2i", 0.0089, 0.9767, 0.2512], ["O", "2i", 0.2345, 0.0178, 0.0236], ["O", "2i", 0.2353, 0.7875, 0.3969], ["O", "2i", 0.2494, 0.2764, 0.312], ["O", "2i", 0.4425, 0.2432, 0.0413], ["N", "2i", 0.2428, 0.5315, 0.3539], ["N", "2i", 0.2607, 0.657, 0.5928]]}}, "measured": ["Measured at 173 K: a = 7.600 Å, b = 8.900 Å, c = 9.450 Å, α = 96.93°, β = 111.13° and γ = 101.53° (Johnston et al., Photochemical & photobiological sciences : Official journal of the European Photochemistry Association and the European Society for Photobiology, 2012; COD 1515317). The relaxed volume is 5.5% smaller. In the measured cell, the relaxed fractional coordinates put every atom but H within 0.09 Å of its measured place, and every H within 0.23 Å. A measured place of H is often rough, above all where it was found with X-rays, which hardly see H and put it too near the atom that it is bonded to."], "notes_on_the_results": {"notes": ["DFT reaches this structure both by itself and after a learned potential has taken the relaxation's first steps. No distortion of lower symmetry was looked for, except any that an order of spins or orbitals brings, so the crystal may be unstable against one.", "Its volume ends 5% smaller than in the measured structure from which it began. The calculation leaves out thermal and zero-point expansion.", "The strongest bonds, judged by their lengths, form separate C₂₀H₂₆O₈N₄ and H₂O groups, and the shortest contact between those is H–O at 1.57 Å. Between atoms other than H it is O–O at 2.56 Å.", "No moments survive from a start with parallel spins.", "The band gap is indirect, from the zone-boundary point k = (0.5, −0.5, 0) to the zone-boundary point k = (0, 0, 0.5). The least direct gap lies at the zone-boundary point k = (0, 0, 0.5). Here k is in the reciprocal axes of the conventional cell."]}, "run_times": {"relaxation_and_ground_state": ["The learned potential PET-MAD, first guess at the structure, which DFT may not use (64 atoms): 52 s on 4 vCPUs (AMD EPYC).", "r²SCAN+rVV10 single point, 2 runs (64 atoms, 18 k-points, spin-polarised): 12 to 13 s each on 16 vCPUs (AMD EPYC).", "r²SCAN+rVV10 relaxation, 4 runs (64 atoms): from 11 s (18 k-points, 2 steps) to 34 s (18 k-points, 15 steps) on 16 vCPUs (AMD EPYC), summing to 93 s.", "r²SCAN+rVV10 single point with band energies, 2 runs (64 atoms, 18 k-points): 12 s (bands at 29 k-points) and 26 s (bands at 77 k-points) on 16 vCPUs (AMD EPYC).", "Together these used 45 vCPU-minutes."]}}